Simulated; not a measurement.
{"formula": "AgHIBr", "space_group": "R3m", "property": "refractive index and optical absorption", "method": {"name": "r²SCAN+rVV10 by independent particles, moved to HSE06's gap, without excitons, local fields, phonons or spin–orbit coupling", "program": "dft", "known_error": "In our tests on 54 crystals with direct gaps over 1.2 eV, it missed the refractive index measured below the gap by 3% on average, while Abbe numbers were about a quarter too high, and absorption near the edge was often only half the measured."}, "notes": ["Local fields would lower the index and the absorption most for light polarised perpendicular to its layers. In our tests on four layered semiconductors, that index less the one within the layers was 0.2 to 0.6 too high, so a large birefringence may be half the real one, and a small one many times too small or of the wrong sign. If p, d or f levels of I form a band edge, spin–orbit coupling mixes them, which can shrink the spread between polarisations.", "The onsets share the error of HSE06's gap. In our tests on 80 compounds of Cu or Ag, HSE06 missed the measured gap by 0.35 eV on average, and was usually too narrow.", "The remaining notes are on the crystal's structure and ground state.", "r²SCAN+rVV10 puts Cu's and Ag's filled d levels too high, so such a compound's gap is typically 1 to 2 eV too narrow, and can close.", "With spin–orbit coupling a gap in r²SCAN+rVV10 is usually too narrow, so it needn't be nearer the real one than the gap without."], "caution": "Some of these results are doubtful; see the notes after them.", "values": {"refractive_index_at_long_wavelengths": 1.96, "electronic_permittivity": 3.82, "refractive_index_at_589_nm": 2.02, "refractive_index_at_589_nm_by_polarisation": {"across c": 1.96, "along c": 2.14}, "birefringence_at_long_wavelengths": 0.162, "birefringence_at_589_nm": 0.175, "abbe_number": 18, "onset_of_direct_absorption_at_1_per_μm_eV": 3.15, "onset_above_band_gap_eV": 0.13, "onset_of_direct_absorption_at_10_per_μm_eV": 4.63, "direct_absorption_at_589_nm_per_μm": 0, "efficiency_of_an_ideal_solar_cell_0.5_μm_thick_by_direct_absorption_percent": 3.0}, "structure": {"cell": {"a": 4.482, "c": 20.592}, "sites": [["Ag", "3a", 0, 0, 0], ["H", "3a", 0, 0, 0.5019], ["I", "3a", 0, 0, 0.3894], ["Br", "3a", 0, 0, 0.5741]], "relaxed_in": "r²SCAN+rVV10", "starting_structure": "a calculated one from the Alexandria database"}, "ground_state": {"method": "r²SCAN+rVV10", "program": "dft", "energy_above_hull_meV_per_atom": 86, "magnetic_order": "none"}, "notes_on_the_results": {"notes": ["Every transition is moved up by 0.71 eV, which makes the least direct gap 3.02 eV, as in HSE06. That is also its band gap.", "The transition across r²SCAN+rVV10's least direct gap, at Γ, is allowed: its Kane energy 2|p|²/m is 1.44 eV, as a mean over polarisations (2.2 across c and 0.00 along c). That is summed over the 2 transitions within about 0.03 eV of the lowest.", "Some polarisation reaches 1 per μm at 3.07 eV, and at 4.23 eV all of them do, a spread of 1.16 eV. By axis, it is first reached at 3.07 eV across c and 4.23 eV along c.", "Up to 10 eV, the mean ε₂, smoothed by 0.1 eV, has peaks of 7.1 at 6.3 eV, 4.8 at 7.9 eV and 3.4 at 9.5 eV.", "Sunlight (AM1.5G) offers 1.8 mA/cm² above the band gap of 3.02 eV, of which a film 500 nm thick on a mirror, with no reflection at its front, absorbs 1.2. With only the radiative loss of a perfect absorber with that gap, a film's efficiency would be 3.0%.", "Spin–orbit coupling, which is left out, narrows the least direct gap by 0.27 eV, and may move the onsets by as much.", "The remaining notes are on the crystal's structure and ground state.", "The crystal's relaxation moved far from the starting structure."]}, "run_times": {"this_property": ["HSE06 single point with band energies (4 atoms, 108 k-points, bands at 1 k-point): 13 s on 16 vCPUs (Intel Xeon).", "r²SCAN+rVV10 single point with independent-particle optics (4 atoms, 196 k-points, 44 bands, k·p interpolation between the k-points): 30 s on 4 vCPUs (Intel Xeon).", "r²SCAN+rVV10 single point with independent-particle optics (4 atoms, 196 k-points, 1 k-point for the optics, 9 empty bands): 23 s on 4 vCPUs (Intel Xeon).", "Together these used 7.0 vCPU-minutes."]}}